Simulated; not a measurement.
{"formula": "KAgTcBr6", "space_group": "P-31c", "property": "orbital make-up of the electronic states", "method": {"name": "r²SCAN+rVV10, with Löwdin's projections of the states", "program": "our DFT code", "known_error": "In our tests on 61 crystals, our DFT code and VASP agreed within 0.05 eV on a centre and 1 point on a share nine times in ten, but another choice of orbitals often changes a share by 10 to 60% of itself, and typically moves a centre by 0.1 eV, or by 0.3 for an early metal's d and 0.7 for a metal's p."}, "notes": ["Our DFT code projects the states on free atoms' orbitals, made orthogonal by Löwdin's method, and our own script averages over energy, so counts and shares are approximate.", "A shell's centre is the mean energy of the middle 80% of its filled states, over all its element's atoms, and its marks are the means around their 10% and 90% points. Its count includes its share of the bonds, so a formally empty shell has one too.", "Energies are from the valence-band top, and states are counted down to −12 eV, or −17 for K 3p and Br 4p. A shell may have gaps between its marks, so its centre is a mean and needn't be a level. Weight in a distant band can pull a mark far out, and the centre too.", "The shares of the highest filled and the lowest empty state are means over any states that are degenerate with them. Those within 0.3 eV can differ, since a flatter band nearby can outweigh that state.", "The rest of the states lies in shells that aren't named, such as most elements' outer s, or in no orbital, as between the atoms. Most metals' empty p shells aren't projected on, so their neighbours' counts and shares take in part of that weight.", "These states are calculated without spin–orbit coupling, which would split Br 4p.", "The remaining notes are on the crystal's structure and ground state.", "Without a U, the gap in r²SCAN+rVV10 of a compound with moments on an open d shell can be several times too narrow.", "r²SCAN+rVV10 can choose the wrong magnetic order, or give one to a crystal that really has none."], "structure": {"cell": {"a": 7.091, "c": 13.104}, "sites": [["K", "2b", 0, 0, 0], ["Ag", "2c", "1/3", "2/3", 0.25], ["Tc", "2d", "2/3", "1/3", 0.25], ["Br", "12i", 0.0346, 0.3888, 0.6378]], "relaxed_in": "r²SCAN+rVV10", "starting_structure": "a calculated one from the Alexandria database"}, "values": {"filled_shells": {"K 3p": {"electrons_per_atom": 6.0, "centre_eV": -12.68, "lower_mark_eV": -12.7, "upper_mark_eV": -12.6}, "Ag 4d": {"electrons_per_atom": 9.9, "centre_eV": -1.87, "lower_mark_eV": -3.2, "upper_mark_eV": -0.3}, "Tc 4d": {"electrons_per_atom": 5.3, "centre_eV": -3.17, "lower_mark_eV": -4.3, "upper_mark_eV": -0.8}, "Br 4p": {"electrons_per_atom": 5.4, "centre_eV": -2.29, "lower_mark_eV": -4.1, "upper_mark_eV": -0.6}}, "shares_within_0.3_eV_of_the_valence_band_top_percent": {"Br 4p": 60, "Ag 4d": 35, "Tc 4d": 3, "the rest": 1}, "shares_within_0.3_eV_of_the_conduction_band_bottom_percent": {"Tc 4d": 77, "Br 4p": 19, "Ag 4d": 1, "the rest": 4}, "shares_of_the_highest_filled_state_percent": {"Br 4p": 62, "Ag 4d": 35, "Tc 4d": 2, "the rest": 1}, "shares_of_the_lowest_empty_state_percent": {"Tc 4d": 79, "Br 4p": 15, "the rest": 5}}, "ground_state": {"method": "r²SCAN+rVV10", "program": "our DFT code", "energy_above_hull_meV_per_atom": 56, "magnetic_order": "antiferromagnetic"}, "notes_on_the_results": {"notes": ["The highest energy at which K 3p holds most of the states is −12.64 eV, and the next band begins 8.05 eV above that."]}, "run_times": {"this_property": ["Our DFT code, r²SCAN+rVV10 single point with density of states (36 atoms, 36 k-points, 200-point k-mesh for the density of states, spin-polarised): 6.1 min on 16 vCPUs (Intel Xeon)."]}}